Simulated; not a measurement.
{"formula": "TiPO4", "space_group": "Cmcm", "property": "surface energy and band edges", "of": {"face": "(0 1 0)", "termination": "P, with 2 O at 0.85 Å and 2 O at 2.47 Å beneath it as cut"}, "method": {"name": "r²SCAN+U (U = 1.4 eV on Ti) on a slab", "program": "dft", "known_error": "Magnets with a gap are untested, and on ten faces of other crystals ionisation energies were on average 0.8 eV too low in r²SCAN and 0.4 eV off in HSE06, and up to 1.7 and 1.1 too low. No slab in those tests had a U."}, "notes": ["The slab was started in the crystal's magnetic order, and no other was tried at the face.", "The band edges are the crystal's own, and leave out the face's states in the gap.", "The moments are sizes, for each element's outermost atoms, however deep those lie. Each is within a sphere whose radius is about 0.4 of its atom's shortest bond, so a change in that bond at the face changes the value by that alone.", "The cut isn't flat, but goes round some atoms.", "The cut breaks 11.7 P–O (1.56 Å) bonds per nm², for the two new faces together.", "The slab is bare and stoichiometric. A learned potential (PET-OMat) chose its cut and starting positions, from which r²SCAN+U relaxed it, with its middle held. A reconstruction may have been missed.", "The remaining notes are on the crystal's structure and ground state.", "r²SCAN+U can choose the wrong magnetic order, or give one to a crystal that really has none.", "A U can give moments to a compound with one d electron that really has none, as it does the metal SrVO₃, and VO₂, whose ions really pair."], "caution": "Some of these results are doubtful; see the notes after them.", "structure": {"cell": {"a": 5.305, "b": 7.932, "c": 6.434}, "sites": [["Ti", "4a", 0, 0, 0], ["P", "4c", 0, 0.3496, 0.25], ["O", "8f", 0, 0.2423, 0.0541], ["O", "8g", 0.2411, 0.4617, 0.25]], "relaxed_in": "r²SCAN+U (U = 1.4 eV on Ti)", "starting_structure": "a measured one from the Crystallography Open Database", "slab": {"atoms": 120, "thickness_A": 19.8, "surface_cell": {"a": 6.43, "b": 10.61, "gamma": 90.0}}}, "values": {"surface_energy_J_per_m2": 1.45, "ionisation_energy_eV": 5.0, "electron_affinity_eV": 2.82, "gap_at_face_eV": 1.03, "empty_surface_states_below_conduction_bottom_eV": 1.15, "tensile_surface_stress_averaged_over_directions_N_per_m": 1.5, "outer_atoms_move_out_from_slab_middle_A": {"P": -0.04}, "moment_within_spheres_of_topmost_atoms_μB": {"Ti": 0.0}, "their_moment_within_spheres_in_the_crystal_μB": {"Ti": 0.7}}, "ground_state": {"method": "r²SCAN+U", "program": "dft", "energy_above_hull_meV_per_atom": 0, "magnetic_order": "antiferromagnetic"}, "notes_on_the_results": {"notes": ["A calculation of the band edges in HSE06 failed.", "The surface stress isn't converged with thickness: a thinner slab gives 1.2 N/m.", "In the slab's middle, the orbitals that have a U started from the crystal's own filling. Near its faces they went on from a thinner slab's, which had started from that too. The free atoms were slightly shaken. Some or all of the outer Ti ions ended in another filling than the crystal's. The outer ions' other fillings weren't searched, and one may lie lower."]}, "run_times": {"this_property": ["The learned potential PET-OMat, first guess at the structure, which DFT may not use (24 atoms): 8 s on 4 vCPUs (AMD EPYC).", "The learned potential PET-OMat, screening and relaxations of candidate slabs, 4 runs: from 2.4 min (at most 96 atoms, 1 face) to 12 min (at most 200 atoms, 5 faces) on 16 vCPUs, summing to 23 min.", "r²SCAN+U relaxation in a fixed cell, 8 runs (spin-polarised): from 44 s (24 atoms, 56 k-points, 6 steps) to 6.4 min (120 atoms, 6 k-points, cell with vacuum, 8 steps) on 16 vCPUs (Intel Xeon), summing to 24 min.", "r²SCAN+U single point, 10 runs (spin-polarised): from 6 s (24 atoms, 60 k-points) to 3.4 min (120 atoms, 8 k-points, cell with vacuum) on 16 vCPUs, summing to 10 min.", "r²SCAN+U single point with band energies, 2 runs (spin-polarised, cell with vacuum): 3.7 min (72 atoms, 20 k-points, bands at 29 k-points) and 7.5 min (120 atoms, 8 k-points, bands at 17 k-points) on 16 vCPUs (Intel Xeon).", "r²SCAN+U single point with band energies (24 atoms, 30 k-points, bands at 1 k-point, spin-polarised): 28 s on 4 vCPUs (Intel Xeon).", "HSE06 single point with band energies (24 atoms, 30 k-points, bands at 2 k-points, spin-polarised): 60 s on 16 vCPUs (Intel Xeon).", "HSE06 single point (48 atoms, 6 k-points, spin-polarised, cell with vacuum): 9.4 min on 16 vCPUs (AMD EPYC).", "HSE06 single point, unfinished (72 atoms, 4 k-points, spin-polarised, cell with vacuum): 13 h on 16 vCPUs (AMD EPYC).", "Together these used 221 vCPU-hours.", "These runs were for 3 cuts of its faces together."]}}